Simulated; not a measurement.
{"formula": "Al2TeS2", "space_group": "I4_1md", "property": "Seebeck coefficient against doping and temperature", "of": {"carriers": "electrons"}, "method": {"name": "Boltzmann equation at a constant relaxation time, on r²SCAN's bands with spin–orbit coupling and without rVV10", "program": "The DFT code and BoltzTraP2 26.3.1", "known_error": "In our only tests with gaps over 1 eV in r²SCAN, on three oxides and TiCoSb, whose gaps reach 2.2 eV, it fell short of all 14 measured coefficients, typically by a third."}, "notes": ["BoltzTraP2 interpolated the bands from 171 k-points that symmetry leaves distinct, and misses further points near the edges by about 1 meV.", "Each mass is that of one parabolic band with as many electrons and the same conductivity or Seebeck coefficient.", "The values without an axis are for grains of all orientations side by side.", "While one sign of carrier conducts, the coefficient depends on how the relaxation time changes with energy, and not on its length. The second set of values has scattering in proportion to the density of states, which in doped crystals missed measurements by more, nearly always falling short, and sometimes had the wrong sign.", "Doping only moves the Fermi level in the static crystal's bands, which is crude at 10²¹ per cm³. Phonon drag and polarons are left out, and whether the crystal can be so doped or so heated isn't calculated.", "The remaining notes are on the crystal's structure and ground state.", "The gap in r²SCAN+rVV10 is typically 20 to 30% too narrow, by our tests."], "values": {"net_doping_per_cm3": [1e+18, 1e+19, 1e+20, 1e+21], "seebeck_coefficient_microvolt_per_K": {"300 K": [-445, -263, -159, -67], "600 K": [-634, -439, -262, -112], "900 K": [-713, -515, -322, -146]}, "seebeck_coefficient_with_scattering_by_density_of_states_microvolt_per_K": {"300 K": [-349, -158, -26, 1], "600 K": [-475, -280, -109, -20], "900 K": [-569, -372, -184, -49]}, "seebeck_coefficient_by_axis_microvolt_per_K": {"a": {"300 K": [-449, -267, -163, -69], "600 K": [-639, -444, -266, -113], "900 K": [-715, -518, -324, -146]}, "c": {"300 K": [-436, -255, -149, -60], "600 K": [-621, -426, -251, -109], "900 K": [-705, -508, -316, -145]}}, "conductivity_over_relaxation_time_1e18_per_ohm_m_s": {"300 K": [0.052, 0.51, 4.8, 38], "600 K": [0.042, 0.42, 4.0, 30], "900 K": [0.032, 0.32, 3.1, 25]}, "conductivity_over_relaxation_time_by_axis_1e18_per_ohm_m_s": {"a": {"300 K": [0.054, 0.53, 5.1, 42], "600 K": [0.046, 0.45, 4.4, 34], "900 K": [0.035, 0.35, 3.4, 27]}, "c": {"300 K": [0.048, 0.47, 4.2, 28], "600 K": [0.036, 0.35, 3.3, 23], "900 K": [0.026, 0.26, 2.5, 19]}}, "fermi_level_above_the_conduction_band_bottom_eV": {"300 K": [-0.06, 0.0, 0.1, 0.23], "600 K": [-0.21, -0.09, 0.04, 0.21], "900 K": [-0.41, -0.23, -0.04, 0.17]}, "conductivity_mass_in_electron_masses": {"300 K": [0.54, 0.55, 0.59, 0.75], "600 K": [0.67, 0.67, 0.7, 0.93], "900 K": [0.89, 0.89, 0.92, 1.1]}, "seebeck_mass_in_electron_masses": {"300 K": [0.69, 0.76, 1.4, 2.3], "600 K": [1.5, 1.5, 1.7, 2.1], "900 K": [1.8, 1.8, 1.9, 2.0]}, "highest_power_factor_over_relaxation_time_1e10_W_per_m_K2_s": {"300 K": 20, "600 K": 42, "900 K": 54}, "doping_at_that_power_factor_per_cm3": {"300 K": 5e+20, "600 K": 5e+20, "900 K": 7e+20}, "seebeck_coefficient_at_that_power_factor_microvolt_per_K": {"300 K": -97, "600 K": -151, "900 K": -174}, "with_a_coefficient_of_at_least_100_microvolt_per_K": {"highest_power_factor_over_relaxation_time_1e10_W_per_m_K2_s": {"300 K": 20}, "doping_at_that_power_factor_per_cm3": {"300 K": 4e+20}, "seebeck_coefficient_at_that_power_factor_microvolt_per_K": {"300 K": -100}}, "gap_of_these_bands_eV": 3.05}, "structure": {"cell": {"a": 7.061, "c": 10.098}, "sites": [["Al", "8b", 0, 0.2178, 0], ["Te", "4a", 0, 0, 0.5903], ["S", "8b", 0, 0.2592, 0.2234]], "relaxed_in": "r²SCAN+rVV10", "starting_structure": "a calculated one, made by putting other elements into a structure from the Materials Project or the Crystallography Open Database and relaxing it with the learned potential PET-OMat"}, "ground_state": {"method": "r²SCAN+rVV10", "program": "dft", "energy_above_hull_meV_per_atom": 0, "magnetic_order": "none"}, "notes_on_the_results": {"notes": ["The bands have a gap of 3.05 eV, against a gap of 3.11 eV without spin–orbit coupling.", "Within 0.3 eV of their bottom, the conduction bands have minima at Γ (one valley), at the zone-boundary point k = (0.5, 0, 0.5) (4 valleys, 0.10 eV higher), at a point near k = (0.32, 0.32, 0) (4 valleys, 0.15 eV higher) and at Γ (one valley, 0.29 eV higher). Here k is in the reciprocal axes of the conventional cell. Valleys with a barrier of under 15 meV between them count as one.", "The highest power factor is sought among the dopings of 10¹⁷ to 10²¹ per cm³ that give the coefficient the carriers' own sign, and leave the Fermi level within 0.5 eV of the gap. At 300 K its coefficient is under 100 μV/K in size, so the carriers' own conduction of heat would leave a poor thermoelectric."]}, "run_times": {"this_property": ["r²SCAN single point, 2 runs (10 atoms): 10 s (75 k-points) and 13 s (144 k-points) on 4 vCPUs (AMD EPYC).", "r²SCAN single point with band energies, 3 runs (10 atoms, 75 k-points): from 13 s (bands at 17 k-points) to 17 s (bands at 36 k-points) on 4 vCPUs (AMD EPYC), summing to 47 s.", "r²SCAN+SOC single point with band energies, 3 runs (10 atoms, 75 k-points): from 11 s (bands at 22 k-points) to 30 s (bands at 99 k-points) on 16 vCPUs (AMD EPYC), summing to 57 s.", "BoltzTraP2, band interpolation and Boltzmann transport (10 atoms, 18 bands, 171 irreducible k-points): 8 s on 4 vCPUs (AMD EPYC).", "BoltzTraP2, band interpolation and search for valleys (10 atoms, 18 bands, 171 irreducible k-points): 3 s on 4 vCPUs (AMD EPYC).", "Together these used 21 vCPU-minutes."]}}